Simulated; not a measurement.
{"formula": "YRh", "space_group": "Pm-3m", "property": "a structure, formation energy and energy above competing phases from up to four learned potentials", "method": {"name": "a look by learned potentials, starting from the crystal as relaxed in r²SCAN", "program": "UPET 0.3.1; MACE 0.3.16; ASE 3.30", "run_in": "the learned potential PET-MAD", "as_run": ["Learned potentials relaxed the crystal again, with its symmetry kept, so the structure and all values here come from their relaxations and not from DFT's. They give no moments and no gap. This is PET-MAD's structure."], "in_general": "Up to four learned potentials, and not DFT, relax the crystal, its elements and its likeliest competing phases: PET-MAD 1.6 and PET-OMATPES, which learned r²SCAN, and PET-OMat and MACE-MPA-0, which learned PBE. The first that suits it gives the values. None has dispersion or tells magnetic orders apart. For nine in ten dense, nonmagnetic crystals, volume was within 1% of r²SCAN's, and energy above competing phases within 25 meV per atom. ASE relaxes each structure, and our own scripts compare their energies. A gas is taken as a solid, with a fixed correction to r²SCAN's gas in the potentials that learned that functional."}, "notes": ["potential | learned from | space group | volume (Å³ per atom) | formation energy (eV per atom) | height above the lowest mixture (meV per atom)", "Fixed settings of the potentials' relaxations of a crystal and its competing phases, unless a run says otherwise: BFGS moves the atoms and the cell together, in steps of up to 0.15 Å, until the forces are under 0.003 eV/Å or ten energies in a row lie within 0.04 meV per atom. It stops after 300 steps, or fewer in a cell of over 20 atoms, and has then settled only if its energy moved by under 2 meV per atom in the last fifth of those steps."], "structure": {"cell": {"a": 3.416}, "sites": [["Y", "1a", 0, 0, 0], ["Rh", "1b", 0.5, 0.5, 0.5]], "relaxed_in": "r²SCAN", "starting_structure": "a measured one from the Crystallography Open Database"}, "values": {"volume_in_a_learned_potential_at_its_own_relaxed_structure_in_Å³_per_atom": 19.93, "formation_energy_in_a_learned_potential_at_its_own_relaxed_structures_in_eV_per_atom": -0.907, "energy_above_competing_phases_in_a_learned_potential_at_its_own_relaxed_structures_in_meV_per_atom": -101}, "notes_on_the_results": {"notes": ["Learned potentials relaxed the crystal again, with its symmetry kept, so the structure and all values here come from their relaxations and not from DFT's. They give no moments and no gap. This is PET-MAD's structure.", "Relaxed YRh: space group Pm-3m, 2 atoms in the primitive cell, 19.93 Å³ per atom, 7.99 g/cm³", "{\"group\": \"Pm-3m\", \"cell\": {\"a\": 3.416}, \"sites\": [[\"Y\", \"1a\", 0, 0, 0], [\"Rh\", \"1b\", 0.5, 0.5, 0.5]]}", "Neighbours: Y has 8 Rh at 2.96 Å and 6 Y at 3.42 Å. Rh has 8 Y at 2.96 Å and 6 Rh at 3.42 Å.", "PET-MAD | r²SCAN | Pm-3m | 19.93 | −0.907 | −101", "PET-OMATPES | r²SCAN | Pm-3m | 19.98 | −0.898 | −89", "PET-OMat | PBE | Pm-3m | 20.21 | −0.840 | −74", "MACE-MPA-0 | PBE | Pm-3m | 20.35 | −0.850 | −84", "Each potential's energies are on its own scale. It relaxed the elements too, and the listed phases that were likeliest to compete: 3 compounds of other formulas. In PET-MAD the energy above these competing phases is −101 meV per atom, which is the height above the mixture.", "In PET-MAD, the lowest mixture is 70% Y₄Rh₃ (from Alexandria, space group R-3m) and 30% YRh₂ (from the Materials Project, space group Fd-3m), by atoms. In PET-OMATPES, PET-OMat and MACE-MPA-0, it is 75% Y₅Rh₄ (structure by analogy, space group Pnma) and 25% YRh₂ (from the Materials Project, space group Fd-3m), by atoms.", "Relaxing the crystal took one step in PET-MAD, 2 steps in PET-OMATPES (from PET-MAD's result), 2 steps in PET-OMat and 2 steps in MACE-MPA-0."]}, "run_times": {"this_calculation": ["The learned potentials MACE-MPA-0, PET-MAD, PET-OMat and PET-OMATPES, relaxation in each, 8 runs: from 15 s (2 atoms) to 41 s (36 atoms) on 4 vCPUs, summing to 3.1 min."]}}